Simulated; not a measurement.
{"formula": "CaGdCuSeS2", "space_group": "Cmcm", "property": "electric field gradients and quadrupole couplings", "method": {"name": "r²SCAN", "program": "dft", "known_error": "In our tests on 74 crystals, none a known magnet or with a U, 83 quadrupole couplings lay typically 10% from the measured ones, but small ones can be far off, and in four salts with nearly degenerate d orbitals Fe's Mössbauer splittings were mostly 1.6 to 3 times too large."}, "notes": ["The gradients are for atoms at rest. Vzz is the tensor's principal value of largest size. A coupling is the size of eQVzz/h, for the isotope's tabulated quadrupole moment Q (Stone, IAEA, INDC(NDS)-0833, 2021).", "Spin–orbit coupling is left out, which can move the gradients at and beside Gd. In our tests it moved some heavy elements' by next to nothing, and Bi's in Bi₂Se₃ by over half.", "The gradient at Gd is less sure than the known error says: in our tests on three metals, Gd's was 0.4 to 1.6 times the measured one.", "The gradients are those of the magnetic state, whose order, uneven filling of the orbitals or slight distortion can give a site a gradient or an asymmetry that the structure's symmetry forbids. Where it makes a site's atoms differ, the largest is given. An NQR line leaves out the hyperfine field of that order, which would split it.", "The remaining notes are on the crystal's structure and ground state.", "The gap in r²SCAN is typically 20 to 30% too narrow, by our tests.", "r²SCAN can choose the wrong magnetic order, or give one to a crystal that really has none."], "caution": "The crystal's structure or ground state is in some doubt; see the notes after the results.", "values": {"sites": {"Ca": {"Vzz_1e21_V_per_m2": -1.66, "asymmetry": 0.47, "isotope": "43Ca", "quadrupole_coupling_size_MHz": 1.63, "highest_NQR_line_MHz": 0.342}, "Gd": {"Vzz_1e21_V_per_m2": 6.94, "asymmetry": 0.32, "isotope": "155Gd", "quadrupole_coupling_size_MHz": 213, "highest_NQR_line_MHz": 108}, "Cu": {"Vzz_1e21_V_per_m2": 2.09, "asymmetry": 0.59, "Vzz_axis": "along a", "isotope": "63Cu", "quadrupole_coupling_size_MHz": 11.1, "highest_NQR_line_MHz": 5.88}, "Se": {"Vzz_1e21_V_per_m2": -7.65, "asymmetry": 0.41}, "S": {"Vzz_1e21_V_per_m2": 4.11, "asymmetry": 0.1, "isotope": "33S", "quadrupole_coupling_size_MHz": 6.9, "highest_NQR_line_MHz": 3.46}}}, "structure": {"cell": {"a": 3.904, "b": 12.872, "c": 10.646}, "sites": [["Ca", "4c", 0, 0.2318, 0.25], ["Gd", "4a", 0, 0, 0], ["Cu", "4c", 0, 0.524, 0.25], ["Se", "4c", 0, 0.9061, 0.25], ["S", "8f", 0, 0.3644, 0.5813]], "relaxed_in": "r²SCAN", "starting_structure": "a calculated one from the Open Quantum Materials Database"}, "ground_state": {"method": "r²SCAN", "program": "dft", "energy_above_hull_meV_per_atom": 22, "magnetic_order": "antiferromagnetic", "kind_of_order_is_decided_in_this_method": false}, "notes_on_the_results": {"notes": ["By Löwdin's projections, Cu's d orbitals hold 9.77 electrons, and dxy + dx²−y² − (dxz + dyz)/2 − dz² is −0.02, with z along the axis of Vzz. These counts move charge from anions to cations, so they compare only between sites with like neighbours, and to about 0.03 electron. A positive imbalance makes Vzz more positive, but uneven p orbitals, which aren't counted, often outweigh it.", "The remaining notes are on the crystal's structure and ground state.", "The magnetic order is undecided, since the lowest states are too close to rank with confidence.", "The gap depends on the order: in r²SCAN and on the same k-points, another state, with a net moment of 7.0 μB per formula unit, has a gap that is 0.21 eV narrower."]}, "run_times": {"this_property": ["r²SCAN single point with electric field gradients (12 atoms, 180 k-points, spin-polarised): 56 s on 16 vCPUs (Intel Xeon).", "r²SCAN single point (12 atoms, 180 k-points, spin-polarised): 71 s on 16 vCPUs (Intel Xeon).", "Together these used 34 vCPU-minutes."]}}